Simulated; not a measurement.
{"formula": "Ba2As2TeO9", "space_group": "P-1", "property": "refractive index and optical absorption", "method": {"name": "r²SCAN by independent particles, moved to HSE06's gap, without excitons, local fields, phonons or spin–orbit coupling", "program": "dft", "known_error": "In our tests on 54 crystals with direct gaps over 1.2 eV, it missed the refractive index measured below the gap by 3% on average, while Abbe numbers were about a quarter too high, and absorption near the edge was often only half the measured."}, "notes": ["If p, d or f levels of Te form a band edge, spin–orbit coupling mixes them, which can shrink the spread between polarisations.", "Coordinates of k are in the reciprocal axes of the conventional cell.", "The remaining notes are on the crystal's structure and ground state.", "The gap in r²SCAN is typically 20 to 30% too narrow, by our tests."], "structure": {"cell": {"a": 7.175, "b": 7.499, "c": 9.146, "alpha": 77.16, "beta": 80.8, "gamma": 76.57}, "sites": [["Ba", "2i", 0.1126, 0.3818, 0.2388], ["Ba", "2i", 0.3691, 0.8032, 0.4171], ["As", "2i", 0.1393, 0.1203, 0.6448], ["As", "2i", 0.3736, 0.5158, 0.8154], ["Te", "2i", 0.357, 0.8912, 0.9547], ["O", "2i", 0.0499, 0.7028, 0.3456], ["O", "2i", 0.0728, 0.9142, 0.6722], ["O", "2i", 0.1817, 0.5233, 0.9424], ["O", "2i", 0.288, 0.1535, 0.4826], ["O", "2i", 0.2938, 0.1111, 0.779], ["O", "2i", 0.3319, 0.5139, 0.6416], ["O", "2i", 0.3809, 0.074, 0.0937], ["O", "2i", 0.4361, 0.6647, 0.1415], ["O", "2i", 0.4723, 0.7099, 0.8057]], "relaxed_in": "r²SCAN", "starting_structure": "a guess, made by putting other elements into another crystal's structure, and relaxing or resizing it with learned potentials"}, "values": {"refractive_index_at_long_wavelengths": 1.82, "electronic_permittivity": 3.31, "refractive_index_at_589_nm": 1.85, "refractive_index_at_589_nm_by_polarisation": {"at 22° from a": 1.8, "at 35° from c": 1.88, "at 52° from b": 1.88}, "birefringence_at_long_wavelengths": 0.072, "birefringence_at_589_nm": 0.083, "abbe_number": 37, "onset_of_direct_absorption_at_1_per_μm_eV": 5.14, "onset_above_band_gap_eV": 0.0, "onset_of_direct_absorption_at_10_per_μm_eV": 5.48, "direct_absorption_at_589_nm_per_μm": 0, "efficiency_of_an_ideal_solar_cell_0.5_μm_thick_by_direct_absorption_percent": 0.0}, "ground_state": {"method": "r²SCAN", "program": "dft", "energy_above_hull_meV_per_atom": 0, "magnetic_order": "none"}, "notes_on_the_results": {"notes": ["Every transition is moved up by 0.86 eV, which makes the least direct gap 5.14 eV, as in HSE06. That is also its band gap.", "The transition across r²SCAN's least direct gap, at the zone-boundary point k = (0.5, 0.5, 0), is allowed: its Kane energy 2|p|²/m is 1.11 eV, as a mean over polarisations.", "Some polarisation reaches 1 per μm at 5.14 eV, and at 5.50 eV all of them do, a spread of 0.36 eV. The first polarisation lies at 22° from b and the last at 33° from a, 90° apart.", "Up to 12 eV, the mean ε₂, smoothed, has peaks of 2.9 at 6.4 eV, 2.9 at 7.3 eV, 2.9 at 9.0 eV and 3.6 at 10.7 eV.", "The onsets share the error of HSE06's gap. In our tests on crystals other than halides to which it gave 4 to 6 eV, HSE06 missed 14 measured band gaps by 0.4 eV on average, nearly always too narrow, and 28 edges of absorption by as much, either way."]}, "run_times": {"this_property": ["HSE06 single point with band energies (28 atoms, 12 k-points, bands at 7 k-points): 60 s on 16 vCPUs (AMD EPYC).", "r²SCAN single point with independent-particle optics, 2 runs (28 atoms, 45 k-points): 16 s (1 k-point for the optics, 72 empty bands) and 9.6 min (114 empty bands) on 16 vCPUs (AMD EPYC).", "Together these used 2.9 vCPU-hours."]}}